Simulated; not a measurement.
{"formula": "BaCO3", "space_group": "R3m", "property": "electric field gradients and quadrupole couplings", "method": {"name": "r²SCAN", "program": "dft", "known_error": "In our tests on 74 crystals, 83 quadrupole couplings of various elements lay typically 10% from the measured ones, and within 25% four times in five, though small ones can be far off."}, "notes": ["The gradients are for atoms at rest. Vzz is the tensor's principal value of largest size. A coupling is the size of eQVzz/h, for the isotope's tabulated quadrupole moment Q (Stone, IAEA, INDC(NDS)-0833, 2021).", "The remaining notes are on the crystal's structure and ground state.", "A real form can lie above another if it is made at high pressure or temperature. DFT can also misrank two forms, as r²SCAN puts rutile above anatase, and hcp Co above bcc.", "The gap in r²SCAN is typically 20 to 30% too narrow, by our tests."], "caution": "Some of these results are doubtful; see the notes after them.", "structure": {"cell": {"a": 5.359, "c": 9.034}, "sites": [["Ba", "3a", 0, 0, 0], ["C", "3a", 0, 0, 0.4413], ["O", "9b", 0.1388, 0.8612, 0.4384]], "relaxed_in": "r²SCAN", "starting_structure": "a calculated one from the Materials Project"}, "values": {"sites": {"Ba": {"Vzz_1e21_V_per_m2": 8.95, "asymmetry": 0.0, "isotope": "137Ba", "quadrupole_coupling_size_MHz": 51.1, "highest_NQR_line_MHz": 25.5}, "C": {"Vzz_1e21_V_per_m2": 3.11, "asymmetry": 0.0}, "O": {"Vzz_1e21_V_per_m2": 11.4, "asymmetry": 0.95, "Vzz_axis": "at right angles to c (towards a neighbouring C)", "isotope": "17O", "quadrupole_coupling_size_MHz": 7.05, "highest_NQR_line_MHz": 1.88}}}, "measured": ["Measured on BaCO3 (Pnma): field gradient asymmetry 0.33 (for Ba, by nuclear magnetic resonance).", "Measured on BaCO3 (Pnma): quadrupole coupling 17.4 MHz (for Ba, for ¹³⁷Ba, by nuclear magnetic resonance)."], "ground_state": {"method": "r²SCAN", "program": "dft", "energy_above_hull_meV_per_atom": 21, "magnetic_order": "none"}, "notes_on_the_results": {"notes": ["By Löwdin's projections, O's p orbital along the axis of Vzz holds 1.43 electrons, and the two across it 1.72 each on average. These counts move charge from anions to cations, so they compare only between sites with like neighbours, and to about 0.03 electron. In our tests such counts followed large changes of a gradient, but not always those of about 10%.", "Where the asymmetry is near 1, Vzz's sign and axis say little.", "The remaining notes are on the crystal's structure and ground state.", "The crystal lies 21 meV per atom above another structure of this formula, a measured one (COD 9013804) in space group Pnma."]}, "run_times": {"this_property": ["r²SCAN single point with electric field gradients (5 atoms, 484 k-points): 10 s on 4 vCPUs (Intel Xeon).", "r²SCAN single point (5 atoms, 484 k-points): 12 s on 4 vCPUs (Intel Xeon).", "Together these used 88 vCPU-seconds."]}}